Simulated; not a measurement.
{"formula": "La2Ni3Ga", "space_group": "P6_3/mmc", "property": "electric field gradients and quadrupole couplings", "method": {"name": "r²SCAN", "program": "our DFT code", "known_error": "In our tests on 74 crystals, none a known magnet or with a U, 83 quadrupole couplings lay typically 10% from the measured ones, but small ones can be far off, and in four salts with nearly degenerate d orbitals Fe's Mössbauer splittings were mostly 1.6 to 3 times too large."}, "notes": ["The gradients are for atoms at rest. Vzz is the tensor's principal value of largest size. A coupling is the size of eQVzz/h, for the isotope's tabulated quadrupole moment Q (Stone, IAEA, INDC(NDS)-0833, 2021). A site's number counts its element's sites in the structure's order.", "The gradients are those of the magnetic state, whose order, uneven filling of the orbitals or slight distortion can give a site a gradient or an asymmetry that the structure's symmetry forbids. Where it makes a site's atoms differ, the largest is given. An NQR line leaves out the hyperfine field of that order, which would split it."], "caution": "Some of these results are doubtful; see the notes after them.", "values": {"sites": {"La": {"Vzz_1e21_V_per_m2": -8.48, "asymmetry": 0.0, "isotope": "139La", "quadrupole_coupling_size_MHz": 42.2, "highest_NQR_line_MHz": 9.05}, "Ni1": {"Vzz_1e21_V_per_m2": 4.73, "asymmetry": 0.0, "isotope": "61Ni", "quadrupole_coupling_size_MHz": 18.5, "highest_NQR_line_MHz": 9.26}, "Ni2": {"Vzz_1e21_V_per_m2": 0.5, "asymmetry": 0.0, "isotope": "61Ni", "quadrupole_coupling_size_MHz": 1.95, "highest_NQR_line_MHz": 0.976}, "Ga": {"Vzz_1e21_V_per_m2": 8.85, "asymmetry": 0.0, "Vzz_axis": "along c", "isotope": "69Ga", "quadrupole_coupling_size_MHz": 36.6, "highest_NQR_line_MHz": 18.3}}}, "structure": {"cell": {"a": 4.133, "c": 16.426}, "sites": [["La", "4e", 0, 0, 0.1194], ["Ni", "2c", "1/3", "2/3", 0.25], ["Ni", "4f", "1/3", "2/3", 0.5012], ["Ga", "2d", "1/3", "2/3", 0.75]], "relaxed_in": "r²SCAN", "starting_structure": "a calculated one from the Alexandria database"}, "ground_state": {"method": "r²SCAN", "program": "our DFT code", "energy_above_hull_meV_per_atom": 57, "magnetic_order": "ferromagnetic", "kind_of_order_is_decided_in_this_method": false}, "notes_on_the_results": {"notes": ["By Löwdin's projections, Ga's p orbital along the axis of Vzz holds 0.76 electrons, and the two across it 0.85 each on average. These counts move charge from anions to cations, so they compare only between sites with like neighbours, and to about 0.03 electron. In our tests an imbalance of under 0.2 electron followed the gradient poorly.", "The gradient at Ni1 and Ni2 is less sure than the known error says. In our repeats of gradients over 0.3 × 10²¹ V/m² that passed our other checks, our DFT code's and VASP's sizes differed by over a quarter at 17 of 48 sites of Ni and 12 of 44 of Ir, against 4% of all others.", "At La, Ni1 and Ni2, a coarser mesh of k-points may change the gradient by up to a quarter, or by 0.04 × 10²¹ V/m² where it is small.", "The remaining notes are on the crystal's structure and ground state.", "The magnetic order is undecided, since the lowest states are too close to rank with confidence. DFT often gives a metal weak moments that the real one lacks, so this one's may not be real."]}, "run_times": {"this_property": ["Our DFT code, r²SCAN single point with electric field gradients, 2 runs (12 atoms, spin-polarised): 28 s (432 k-points) and 54 s (1,024 k-points) on 16 vCPUs (AMD EPYC).", "Our DFT code, r²SCAN single point (12 atoms, 432 k-points, spin-polarised): 25 s on 16 vCPUs (AMD EPYC).", "Together these used 29 vCPU-minutes."]}}